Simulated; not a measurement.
{"formula": "Hf3V8Sn", "space_group": "P3m1", "property": "Bader charges", "method": {"name": "r²SCAN, with Bader's analysis of the density", "program": "our DFT code", "known_error": "In our tests on over 100 crystals, our DFT code's and VASP's mean charges of an element differed by 0.01 e in the median, and by about 0.3 e at most, in perchlorates, where our DFT code's match a calculation with all the electrons."}, "notes": ["Sites are numbered by element in the order of the structure's list, and are given only where an element's atoms differ by 0.05 e or more.", "A Bader charge is not an oxidation state: in a salt it's usually smaller, and in an alloy it also counts how the atoms share the space.", "Our own script averages the atoms' charges, and gives any maximum of the density on a bond between two like atoms of a non-metal or metalloid to those atoms.", "Electrons between the atoms, as in an electride, count as an atom's unless the density has a maximum there.", "The values leave out spin–orbit coupling.", "The remaining notes are on the crystal's structure and ground state.", "r²SCAN can give a metal moments that are too large, or that the real one lacks, and can choose the wrong order."], "caution": "The crystal's structure or ground state is in some doubt; see the notes after the results.", "values": {"mean_charges_e": {"Hf": 1.03, "V": -0.27, "Sn": -0.9}, "charges_of_unlike_sites_e": {"Hf1": 0.99, "Hf2": 1.07, "Hf3": 1.03, "V1": -0.34, "V2": -0.25, "V3": -0.3, "V4": -0.23}, "mean_basin_volumes_Å3": {"Hf": 16.2, "V": 15.5, "Sn": 24.6}}, "structure": {"cell": {"a": 5.212, "c": 8.39}, "sites": [["Hf", "1a", 0, 0, 0], ["Hf", "1a", 0, 0, 0.3715], ["Hf", "1b", "1/3", "2/3", 0.4939], ["V", "1c", "2/3", "1/3", 0.4388], ["V", "1c", "2/3", "1/3", 0.9382], ["V", "3d", 0.5006, 0.4994, 0.1825], ["V", "3d", 0.8355, 0.1645, 0.6806], ["Sn", "1b", "1/3", "2/3", 0.8695]], "relaxed_in": "r²SCAN", "starting_structure": "a calculated one from the Alexandria database"}, "ground_state": {"method": "r²SCAN", "program": "our DFT code", "energy_above_hull_meV_per_atom": 89, "magnetic_order": "antiferromagnetic"}, "notes_on_the_results": {"notes": ["The remaining notes are on the crystal's structure and ground state.", "In its magnetic order, a distortion strains the crystal by up to 0.3% and shifts atoms by up to 0.03 Å, which is averaged out in the structure that is given."]}, "run_times": {"this_property": ["Our DFT code, r²SCAN single point with Bader charges (24 atoms, 288 k-points, spin-polarised): 14 min on 16 vCPUs (Intel Xeon)."]}}